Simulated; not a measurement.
{"step": "Al(CH3)3* → Al(CH3)2* + CH3*", "face": "θ-CuAl₂(001)", "about": "Part of a network of reactions for the thermal atomic layer deposition of CuAl2 on itself. The slab was cut from the crystal at rev-vdW-DF2's lattice (a = 6.044, c = 4.870 Å), and is 7.1 Å thick, with its lowest 55% of atoms held and Al outermost. In rev-vdW-DF2 it had the lowest surface energy of 29 endings of 9 low-index faces that aren't polar, each in its smallest cell, at chemical potentials midway between those of the film's equilibria with its two neighbouring solids. In rev-vdW-DF2's tests of this slab with Cl, CO and an adatom, a finer k-mesh than the energies' moved an energy of adsorption by up to 0.07 eV (5.8%), a wider cell (where the site was the same) by 0.02 eV (1.8%), and more held layers by 0.10 eV (8.0%), where the percentages are of those energies' mean size. The film is taken to be this form of the crystal, though it may grow in another, or be amorphous.", "method": "Plane-wave PAW DFT in our DFT code. rev-vdW-DF2 made the structures and vibrations, from starts that learned potentials proposed, and r²SCAN+rVV10, optB88-vdW and RPBE are single points on those structures. optB88-vdW is close kin to rev-vdW-DF2, so their agreement shows little, and RPBE has no dispersion, so it binds large fragments too weakly. A star marks what is adsorbed. Each fragment is alone in its cell on a clean face, where a film that grows is crowded and rough. Energies are electronic, with no zero-point energy unless they say so. The slab is Al64Cu24, with its lowest 48 atoms held, in a cell of 1.46 nm² by 25 Å, with a dipole correction. Its k-mesh is 3×3 for structures and 3×3 for energies, which are extrapolated from a Gaussian smearing of 0.2 eV. Each energy had a search for lower electronic states. rev-vdW-DF2's also tested for a magnet, and the other methods have spin only where it found one. Wavenumbers are with the slab held still, so by the reduced mass the stretch of a bond to one of its atoms is too low, by up to about half where that atom is much the lighter. Reactants and products are each at their lowest found, and apart, from runs that aren't among those timed here. For a metal complex that any cycle doses, a whole silane, H2, O2, O3 and N2O, that is only among the forms in which it lands from the gas. Free molecules and solids were relaxed in rev-vdW-DF2 too, in cells and meshes of their own, and each method has one cutoff for them and the slab. Atoms count as bonded within 1.22 times the sum of their covalent radii plus 0.1 Å, and hollows of different stacking aren't told apart.", "search": "The learned potential PET-MAD began 18 scans and 40 guesses with the bonds half made, and refined the lowest, which it also tried at 24 other places. Another learned potential climbed from 32 copies of the lowest tops. DFT tried 2 of the lowest paths, and a lower one may exist. Moves between sites and conformers are taken to be faster than the step. One calculator jumped between all these structures, which is the likely cause of any warning on its trajectory's energy.", "known_errors": ["Against 15 barriers of small molecules on Ru, Rh, Ir and NiAl, derived from measurements (three are those of functionals that match molecular beams, one of them RPBE), the mean absolute error was 0.41 eV (46% of the mean size) in rev-vdW-DF2, 0.50 (55%) in r²SCAN+rVV10, 0.35 (39%) in optB88-vdW and 0.16 (18%) in RPBE. On average rev-vdW-DF2 put the 7 from the gas 0.56 eV (77%) too low, the 5 splittings on the surface 0.29 eV (31%) too low and the 3 recombinations 0.28 eV (22%) too high. In rev-vdW-DF2, 29 differences between them of over 0.2 eV (0.87 on average) were 58% off, and 86% had the right sign. So rev-vdW-DF2 missed our pass mark (0.2 eV and 25%, with differences under 50% off and 85% right in sign). RPBE met it. Trends between faces are barely tested. No measured case had a halogen, a precursor or a large ligand, or was on Mo or a silicide.", "In all 26 whole reactions that were checked against tabulated enthalpies (of metal halides, carbonyls and RuO₄), all four methods put the way from the gaseous precursor to the film too far uphill, by a mean 1.6 to 1.9 eV a molecule (47% to 57% of the mean size). Their spread doesn't show this error, and how it's shared among the steps is unknown.", "A random 162 steps were searched again on PET-MAD alone, about three times as hard and from another seed. In rev-vdW-DF2 its top was over 0.1 eV lower (about 14% of a typical barrier) in 24, and that much higher in 11. Only 10 of the lower ones were converged saddles that lead to the products, and those were at most 0.5 eV lower.", "As a test of the program alone, VASP made r²SCAN+rVV10 single points on the same structures for 1099 steps of smaller fragments without spin. Its barriers differed from our DFT code's by a mean 0.004 eV (0.6% of their mean size), and by at most 0.03."], "outcome": "The top is a saddle that was converged on DFT's forces, with a negative curvature along its mode. DFT relaxations from its two sides gave the structures before and after it. Those could stop at 0.05 eV/Å, so either may be a shelf and no true minimum.", "top_above_the_reactants_eV": {"rev-vdW-DF2": 0.16, "r²SCAN+rVV10": 0.1, "optB88-vdW": 0.23, "RPBE": 0.29, "range": "0.19 eV, 97% of their mean size (0.13 eV without RPBE)"}, "top_above_the_free_molecule_eV": {"rev-vdW-DF2": -0.82, "r²SCAN+rVV10": -1.03, "optB88-vdW": -0.8, "RPBE": 0.08, "range": "1.11 eV, 163% of their mean size (0.23 eV without RPBE)", "signs": "differ, but only by RPBE's"}, "reaction_energy_eV": {"rev-vdW-DF2": -0.06, "r²SCAN+rVV10": -0.05, "optB88-vdW": -0.02, "RPBE": -0.09, "range": "0.07 eV, of values near zero (0.04 eV without RPBE)", "signs": "too near zero to tell"}, "rates": {"about": "By transition-state theory, at kT/h over the highest in free energy of the top and the two sides, with no tunnelling, diffusion or count of equivalent paths. Where two fragments meet, a constant is per site, and is to be multiplied by both coverages. The adsorbate's atoms vibrate harmonically on a rigid slab, with imaginary modes and those under 50 cm⁻¹ raised to that, which understates the entropy of what is loosely bound.", "°C": [200, 300, 400], "forward": {"rev-vdW-DF2_zero_point_change_to_the_top_eV": 0.01, "rev-vdW-DF2_prefactor_over_the_top_at_300_°C_per_s": "3.2e+11", "log10_rate_constant_per_s": {"rev-vdW-DF2": [9.7, 10.0, 10.2], "r²SCAN+rVV10": [10.4, 10.6, 10.7], "optB88-vdW": [9.0, 9.4, 9.7], "RPBE": [8.4, 8.9, 9.3], "range": [2.0, 1.7, 1.4], "range_without_RPBE": [1.4, 1.2, 1.0]}}, "backward": {"rev-vdW-DF2_zero_point_change_to_the_top_eV": 0.01, "rev-vdW-DF2_prefactor_over_the_top_at_300_°C_per_s": "5.3e+11", "log10_rate_constant_per_s": {"rev-vdW-DF2": [9.2, 9.7, 10.0], "r²SCAN+rVV10": [10.0, 10.3, 10.5], "optB88-vdW": [9.0, 9.4, 9.8], "RPBE": [7.6, 8.3, 8.8], "range": [2.4, 2.0, 1.7], "range_without_RPBE": [1.0, 0.9, 0.7]}}, "from_the_gas": {"about": "Of an ideal gas that is trapped at every collision, and then either leaves or takes this step, on 15 sites a nm².", "collisions_per_site_and_s_at_10_Pa": [9500.0, 8600.0, 8000.0], "log10_chance_per_collision": {"rev-vdW-DF2": [0.0, 0.0, -0.3], "r²SCAN+rVV10": [0.0, 0.0, 0.0], "optB88-vdW": [0.0, -0.1, -0.4], "RPBE": [-7.3, -7.0, -6.7], "range": [7.3, 7.0, 6.7], "range_without_RPBE": [0.0, 0.1, 0.4]}}}, "in_rev-vdW-DF2": {"apart": {"Al(CH3)3*": "Al to 2 Al; C to 1 Al", "Al(CH3)2*": "Al to 4 Al and 1 Cu; C to 1 Al", "CH3*": "C to 1 Al"}, "along_the_path": {"before": {"eV_against_the_top_on_the_structures_mesh": -0.08, "parting_Al1–C2_Å": 2.16, "bonded": "Al to 3 Al and 1 Cu; C to 1 Al (×2)"}, "top": {"eV_against_the_top_on_the_structures_mesh": 0.0, "parting_Al1–C2_Å": 2.66, "bonded": "Al to 4 Al and 1 Cu; C to 1 Al (×2)"}, "after": {"eV_against_the_top_on_the_structures_mesh": -0.06, "parting_Al1–C2_Å": 3.33, "bonded": "Al to 4 Al and 1 Cu; C to 1 Al (×2)"}}, "at_the_top": {"bonds_to_the_slab_Å": {"Al1–Cu(s)": [2.5], "Al1–Al(s)": [2.67, 2.83, 2.83, 3.13], "C2–Al(s)": [2.06], "C6–Al(s)": [2.33]}, "own_bonds_Å": {"Al1–C6": 2.11, "Al1–C10": 1.98}, "bader_charge_e": -0.43, "bader_charges_e": {"Al1": 1.86, "C2": -0.77, "C6": -0.87, "C10": -0.7}, "work_function_eV": {"clean": 4.06, "with_it": 3.91}, "d_band_centre_of_the_bonded_atoms_when_clean_eV": -3.8, "largest_move_of_a_slab_atom_Å": 0.45, "wavenumbers_cm-1": "103i 68 98 115 122 141 153 162 171 190 235 273 408 438 546 563 613 624 648 656 677 1161 1168 1206 1372 1376 1388 1392 1394 1405 2893 2910 2922 2935 2986 3000 3005 3006 3033", "structure_Å": "Al1 0.00 0.00 1.67; C2 -1.20 -2.24 2.43; H3 -1.97 -3.04 2.47; H4 -0.31 -2.64 2.93; H5 -1.61 -1.42 3.03; C6 -1.60 1.17 2.39; H7 -2.20 0.54 3.07; H8 -2.28 1.95 2.01; H9 -0.88 1.76 3.00; C10 1.22 -0.24 3.20; H11 1.86 -1.13 3.11; H12 1.89 0.63 3.30; H13 0.64 -0.33 4.13; Cu(s) 0.10 -0.29 -0.81; Al(s) 1.13 1.97 -0.02; Al(s) 2.30 -1.26 -0.03; Al(s) -2.07 0.74 0.15; Al(s) -1.00 -2.31 0.38"}}, "run_times": ["a search for a fragment's poses with the learned potential PET-MAD (101 atoms): 683 s on 16 vCPUs (AMD EPYC).", "a search for a step's saddles with the learned potential PET-MAD (101 atoms): 573 s on 16 vCPUs (AMD EPYC).", "rev-vdW-DF2 search for a saddle and its ends in our DFT code, with the learned potential PET-MAD choosing the steps (101 atoms): 693 s on 16 vCPUs (AMD EPYC).", "rev-vdW-DF2 relaxation of a slab in our DFT code (88 atoms): 45 s on 16 vCPUs (AMD EPYC).", "rev-vdW-DF2 single point on a slab in our DFT code, with a search for lower electronic states, 3 runs (88 to 101 atoms): 29 to 243 s each on 16 vCPUs (AMD EPYC).", "r²SCAN+rVV10 single point on a slab in our DFT code, with a search for lower electronic states, 2 runs (88 to 101 atoms): 112 to 116 s each on 16 vCPUs (AMD EPYC).", "optB88-vdW single point on a slab in our DFT code, with a search for lower electronic states, 2 runs (88 to 101 atoms): 32 to 56 s each on 16 vCPUs (AMD EPYC).", "RPBE single point on a slab in our DFT code, with a search for lower electronic states, 2 runs (88 to 101 atoms): 34 s each on 16 vCPUs (AMD EPYC).", "searches for saddles and their ends with a learned potential, and not DFT (101 atoms): 25 s on one shared H100.", "rev-vdW-DF2 force constants of an adsorbate by finite differences in our DFT code, 3 runs (101 atoms): 460 to 716 s each on 16 vCPUs (AMD EPYC)."]}